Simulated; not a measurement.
{"series": "O on N's site in different crystals, at a charge of −1, as a scatterer of heat", "what_changes": "the host, in order of its own conductivity", "about": "These values are gathered from the members' own records, and the series may have further members that aren't given here. A pair of members is compared in the methods that have both. The methods disagree on it if two put it in opposite orders, each by more than any stated margin, and it's otherwise too close to tell if one is within that margin. Signs are counted likewise. A percentage is null where the mean size is within the margin. Agreement between methods doesn't show that they're right.", "quantities": [{"quantity": "the thermal resistivity that 1e20 defects per cm³ add at 300 K, in m K/kW", "methods_and_checks": ["Each value is from VASP's force constants in that method, our T-matrix for one defect, and phono3py's Boltzmann equation, with our own sum over the three lowest branches. HSE06 and PBEsol take part of their force constants from r²SCAN, so the three aren't independent. Scattering by free carriers is left out, and for dopants that give them the measured added resistivity is typically four times r²SCAN's. For other impurities r²SCAN's is typically off by a factor of 1.6, either way. Both missed our pass mark of 1.5. Defects nearly always lower the conductivity, so the tally of signs says little here."], "members": [{"member": "β-Si3N4", "note": "It's at 2c (0.3333, 0.6667, 0.25). Our conductivity of pure β-Si3N4 is 1.5 to 2 times the measured one.", "r²SCAN": 3.78, "HSE06": 3.86, "PBEsol": 4.55}, {"member": "AlN", "note": "In r²SCAN the guest has moved 0.9 Å off the site of the N that it replaces, so it isn't a plain substitution.", "r²SCAN": 5.62, "HSE06": 5.79, "PBEsol": 5.85}], "agreement": {"all methods": {"on_each_member's_sign": {"agree": 2, "disagree": 0}, "on_each_pair's_order": {"agree": 1, "disagree": 0}}, "HSE06 against r²SCAN": {"on_each_member's_sign": {"agree": 2, "disagree": 0}, "on_each_pair's_order": {"agree": 1, "disagree": 0}, "mean_difference": 0.125, "mean_absolute_difference_as_percent_of_the_mean_size": 2.7, "mean_absolute_difference_in_changes_between_members_as_percent_of_their_mean_size": 4.9}, "PBEsol against r²SCAN": {"on_each_member's_sign": {"agree": 2, "disagree": 0}, "on_each_pair's_order": {"agree": 1, "disagree": 0}, "mean_difference": 0.5, "mean_absolute_difference_as_percent_of_the_mean_size": 10.6, "mean_absolute_difference_in_changes_between_members_as_percent_of_their_mean_size": 29.3}}}, {"quantity": "the fall in the conductivity, as a mean over directions, at 300 K with 1e20 defects per cm³, in per cent", "methods_and_checks": ["Each value is from VASP's force constants in that method, our T-matrix for one defect, and phono3py's Boltzmann equation, with our own sum over the three lowest branches. HSE06 and PBEsol take part of their force constants from r²SCAN, so the three aren't independent. Scattering by free carriers is left out, and for dopants that give them the measured added resistivity is typically four times r²SCAN's. For other impurities r²SCAN's is typically off by a factor of 1.6, either way. Both missed our pass mark of 1.5. Defects nearly always lower the conductivity, so the tally of signs says little here."], "members": [{"member": "β-Si3N4", "note": "It's at 2c (0.3333, 0.6667, 0.25). Our conductivity of pure β-Si3N4 is 1.5 to 2 times the measured one.", "r²SCAN": 44.1, "HSE06": 44.5, "PBEsol": 42.9}, {"member": "AlN", "note": "In r²SCAN the guest has moved 0.9 Å off the site of the N that it replaces, so it isn't a plain substitution.", "r²SCAN": 65.6, "HSE06": 65.9, "PBEsol": 64.3}], "agreement": {"margin": 1.0, "all methods": {"on_each_member's_sign": {"agree": 2, "disagree": 0}, "on_each_pair's_order": {"agree": 1, "disagree": 0}}, "HSE06 against r²SCAN": {"on_each_member's_sign": {"agree": 2, "disagree": 0}, "on_each_pair's_order": {"agree": 1, "disagree": 0}, "mean_difference": 0.35, "mean_absolute_difference_as_percent_of_the_mean_size": 0.6, "mean_absolute_difference_in_changes_between_members_as_percent_of_their_mean_size": 0.5}, "PBEsol against r²SCAN": {"on_each_member's_sign": {"agree": 2, "disagree": 0}, "on_each_pair's_order": {"agree": 1, "disagree": 0}, "mean_difference": -1.25, "mean_absolute_difference_as_percent_of_the_mean_size": 2.3, "mean_absolute_difference_in_changes_between_members_as_percent_of_their_mean_size": 0.5}}}, {"quantity": "the guest's mean stiffness against being moved alone, as a change in per cent from that of the atom that it replaces", "methods_and_checks": ["Each value is from VASP's force constants in that method, our T-matrix for one defect, and phono3py's Boltzmann equation, with our own sum over the three lowest branches. HSE06 and PBEsol take part of their force constants from r²SCAN, so the three aren't independent. Scattering by free carriers is left out, and for dopants that give them the measured added resistivity is typically four times r²SCAN's. For other impurities r²SCAN's is typically off by a factor of 1.6, either way. Both missed our pass mark of 1.5."], "members": [{"member": "β-Si3N4", "note": "It's at 2c (0.3333, 0.6667, 0.25). Our conductivity of pure β-Si3N4 is 1.5 to 2 times the measured one.", "r²SCAN": -19.0, "HSE06": -20.0, "PBEsol": -21.0}, {"member": "AlN", "note": "In r²SCAN the guest has moved 0.9 Å off the site of the N that it replaces, so it isn't a plain substitution.", "r²SCAN": -17.0, "HSE06": -18.0, "PBEsol": -19.0}], "agreement": {"margin": 2.0, "all methods": {"on_each_member's_sign": {"agree": 2, "disagree": 0}, "on_each_pair's_order": {"agree": 0, "disagree": 0, "too_close_to_tell": 1}}, "HSE06 against r²SCAN": {"on_each_member's_sign": {"agree": 2, "disagree": 0}, "on_each_pair's_order": {"agree": 0, "disagree": 0, "too_close_to_tell": 1}, "mean_difference": -1.0, "mean_absolute_difference_as_percent_of_the_mean_size": 5.6, "mean_absolute_difference_in_changes_between_members_as_percent_of_their_mean_size": null}, "PBEsol against r²SCAN": {"on_each_member's_sign": {"agree": 2, "disagree": 0}, "on_each_pair's_order": {"agree": 0, "disagree": 0, "too_close_to_tell": 1}, "mean_difference": -2.0, "mean_absolute_difference_as_percent_of_the_mean_size": 11.1, "mean_absolute_difference_in_changes_between_members_as_percent_of_their_mean_size": null}}}]}